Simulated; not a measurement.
{"material": "amorphous Sc₀.₆Si₀.₄O₁.₀₃N₀.₄₄ on SiGe₃", "family": "amorphous insulators on silicon, germanium and other cubic channels", "design": {"channel": "SiGe3", "host": "Sc", "guest": "Si", "share": 0.4, "nitrogen": 0.3}, "what": "one periodic stack of amorphous Sc₀.₆Si₀.₄O₁.₀₃N₀.₄₄ and SiGe₃(001), with two interfaces", "formula": "Sc33Ge64N29O66Si46", "method": "A stack is periodic, with two abrupt interfaces on SiGe₃(001), and has no native oxide, interlayer, hydrogen or fixed charge. The insulator has just enough extra anions to take the electrons of the faces' cut bonds. The channel is an unstrained, ordered cell of eight atoms, and not a random alloy. The insulator was melted and quenched between the faces by the learned potential PET-MAD, with every mass set to 25 u, under restraints that keep the channel whole, its back bonds free of anions, the anions apart and the film unpolarised. Then r²SCAN relaxed it for up to about eight steps at one k-point, with the channel's inner planes held, and lined up the two sides by the potentials at their atoms. The insulator's edges are medians over 6 cells of the glass alone, which PET-MAD quenched and r²SCAN relaxed. They are from PBE0 with 1/ε∞ of exact exchange, in one snapshot of PET-MAD's zero-point and 300 K vibrations. The channel's edges are HSE06's at r²SCAN's lattice, with the valence edge raised as spin–orbit coupling raises r²SCAN's. The code is our DFT code, but for the channel's lattice and spin–orbit shift and the glass's ε∞, which are VASP's.", "check_against_measurements": {"summary": "This method failed its check, against internal photoemission from one group on 12 channels and photoemission from seven groups on silicon. Between channels, a change in the insulator's conduction edge over the channel's valence edge was 0.68 eV off (root mean square), where 0.5 was allowed and predicting no change gives 0.70. A change of insulator was 0.69 eV off for electrons, against 0.64, and 0.87 for holes, against 0.92. Without silica, both were about twice as far off as predicting no change. Against internal photoemission, the conduction edges of insulators other than silica lay 0.5 eV too low on silicon, on average, and 0.5 eV too high on germanium. Barriers for holes were 0.7 eV too high on average, and Al₂O₃'s and HfO₂'s on silicon 0.9 to 2.3 eV too high. Nine of the alloy channels weren't compared, SiGe among them. The channel's gap, which the barrier for electrons subtracts, is unchecked, as are the density, the permittivity and the bonds.", "properties": {}}, "caveats": ["The potential feels no long-range field, and it sets where the ions near the interface end up, and so the interface's dipole. Melting eight pairs again in r²SCAN moved their mean barriers by up to 0.7 eV, and the standard errors leave that out.", "A stack has a gap if r²SCAN gives it over 0.3 eV at its one k-point. The others are averaged in, and the mean is unsound if they are the majority.", "By our own rule, a cell is partly crystallised if its cations' strongest Bragg peak is over half a perfect crystal's. Glassy ones have 0.15 to 0.4 of it, and some lie between.", "The hybrid's gaps of these glasses can miss those of real films by about 2 eV either way. Silica's is 9.9 eV against a measured 8.9 (Afanas'ev and Stesmans, 2000)."], "this_stack": {"electron_barrier_ev": 3.145, "hole_barrier_ev": 1.324, "r2scan_gap_at_one_k_point_ev": 0.349}, "mean_of_all_stacks": {"electron_barrier_ev": 2.571, "hole_barrier_ev": 1.9, "percent_with_a_gap": 70.0}, "partly_crystallised": false, "strongest_bragg_peak_of_the_cations": 0.196, "mean_atom_of_the_channel_faces": {"bonds_to_insulator_anions": 1.812, "bonds_to_insulator_cations": 0.188, "bonds_along_the_face": 0.125, "share_with_under_four_bonds": 0.125}, "largest_force_left_ev_angstrom": 0.332, "quench_ps": 13.8, "structure_from_learned_potential": {"lattice_angstrom": [[11.229, 0.0, 0.0], [0.0, 11.229, 0.0], [0.0, 0.0, 31.161]], "sites_fractional": [["Ge", 0.0387, 0.0222, 0.4501], ["Ge", 0.2143, 0.2453, 0.4531], ["Ge", 0.0202, 0.5137, 0.4437], ["Ge", 0.2093, 0.733, 0.4561], ["Ge", 0.5285, 0.0183, 0.4514], ["Ge", 0.7403, 0.223, 0.4452], ["Ge", 0.5354, 0.5396, 0.444], ["Ge", 0.6988, 0.7021, 0.4582], ["Ge", 0.3755, 0.1339, 0.4101], ["Ge", 0.3704, 0.6366, 0.4068], ["Ge", 0.8849, 0.1132, 0.4028], ["Ge", 0.8634, 0.6291, 0.4086], ["Si", 0.1284, 0.377, 0.3994], ["Si", 0.1339, 0.8799, 0.4039], ["Si", 0.6324, 0.3798, 0.405], ["Si", 0.6304, 0.8672, 0.4088], ["Si", 0.2587, 0.0031, 0.3619], ["Si", 0.255, 0.5032, 0.3606], ["Si", 0.7493, 0.9927, 0.362], ["Si", 0.7531, 0.5004, 0.3607], ["Ge", 0.9998, 0.2507, 0.3592], ["Ge", 0.999, 0.7543, 0.3629], ["Ge", 0.5016, 0.2539, 0.3624], ["Ge", 0.5009, 0.756, 0.3614], ["Ge", 0.1264, 0.1236, 0.3153], ["Ge", 0.3736, 0.3764, 0.3153], ["Ge", 0.1264, 0.6236, 0.3153], ["Ge", 0.3736, 0.8764, 0.3153], ["Ge", 0.6264, 0.1236, 0.3153], ["Ge", 0.8736, 0.3764, 0.3153], ["Ge", 0.6264, 0.6236, 0.3153], ["Ge", 0.8736, 0.8764, 0.3153], ["Ge", 0.0014, 0.9986, 0.2693], ["Ge", 0.2486, 0.2514, 0.2693], ["Ge", 0.0014, 0.4986, 0.2693], ["Ge", 0.2486, 0.7514, 0.2693], ["Ge", 0.5014, 0.9986, 0.2693], ["Ge", 0.7486, 0.2514, 0.2693], ["Ge", 0.5014, 0.4986, 0.2693], ["Ge", 0.7486, 0.7514, 0.2693], ["Ge", 0.3736, 0.1236, 0.2242], ["Ge", 0.3736, 0.6236, 0.2242], ["Ge", 0.8736, 0.1236, 0.2242], ["Ge", 0.8736, 0.6236, 0.2242], ["Si", 0.1264, 0.3764, 0.2242], ["Si", 0.1264, 0.8764, 0.2242], ["Si", 0.6264, 0.3764, 0.2242], ["Si", 0.6264, 0.8764, 0.2242], ["Si", 0.2486, 0.9986, 0.1802], ["Si", 0.2486, 0.4986, 0.1802], ["Si", 0.7486, 0.9986, 0.1802], ["Si", 0.7486, 0.4986, 0.1802], ["Ge", 0.0014, 0.2514, 0.1802], ["Ge", 0.0014, 0.7514, 0.1802], ["Ge", 0.5014, 0.2514, 0.1802], ["Ge", 0.5014, 0.7514, 0.1802], ["Ge", 0.1264, 0.1236, 0.1351], ["Ge", 0.3736, 0.3764, 0.1351], ["Ge", 0.1264, 0.6236, 0.1351], ["Ge", 0.3736, 0.8764, 0.1351], ["Ge", 0.6264, 0.1236, 0.1351], ["Ge", 0.8736, 0.3764, 0.1351], ["Ge", 0.6264, 0.6236, 0.1351], ["Ge", 0.8736, 0.8764, 0.1351], ["Ge", 0.0097, 0.9983, 0.09], ["Ge", 0.2505, 0.2516, 0.0889], ["Ge", 0.0022, 0.5068, 0.088], ["Ge", 0.2583, 0.7422, 0.0876], ["Ge", 0.5044, 0.9988, 0.0848], ["Ge", 0.7419, 0.2527, 0.0891], ["Ge", 0.5118, 0.4884, 0.0886], ["Ge", 0.7447, 0.7541, 0.0879], ["Ge", 0.3654, 0.1197, 0.0413], ["Ge", 0.3949, 0.613, 0.0426], ["Ge", 0.8773, 0.1274, 0.0515], ["Ge", 0.8729, 0.6337, 0.0426], ["Si", 0.1313, 0.3831, 0.0455], ["Si", 0.1473, 0.8848, 0.0455], ["Si", 0.6277, 0.3687, 0.0374], ["Si", 0.6341, 0.8748, 0.037], ["Si", 0.2474, 0.9184, 0.979], ["Si", 0.2825, 0.4631, 1.0], ["Si", 0.7955, 0.9933, 0.0011], ["Si", 0.7847, 0.4759, 0.0002], ["Ge", 0.9865, 0.268, 0.0075], ["Ge", 0.9938, 0.7887, 0.0028], ["Ge", 0.4787, 0.2462, 0.9876], ["Ge", 0.5277, 0.726, 0.9916], ["Sc", 0.8507, 0.4008, 0.5343], ["Sc", 0.2031, 0.9085, 0.8753], ["Si", 0.9673, 0.6356, 0.5985], ["Sc", 0.056, 0.8557, 0.7067], ["O", 0.6237, 0.9735, 0.6579], ["Si", 0.1756, 0.7527, 0.5583], ["Si", 0.1622, 0.6068, 0.6678], ["Si", 0.3105, 0.4058, 0.8279], ["Sc", 0.6041, 0.4544, 0.6754], ["Sc", 0.289, 0.2917, 0.604], ["Sc", 0.6151, 0.6084, 0.9089], ["O", 0.3712, 0.9927, 0.9695], ["N", 0.1769, 0.7591, 0.6718], ["O", 0.3335, 0.0662, 0.8927], ["O", 0.3756, 0.3684, 0.7293], ["O", 0.9174, 0.9071, 0.6664], ["O", 0.4843, 0.691, 0.5568], ["Si", 0.3963, 0.3741, 0.5132], ["Sc", 0.2852, 0.6453, 0.8435], ["O", 0.2341, 0.6176, 0.5611], ["O", 0.3228, 0.5173, 0.7942], ["Si", 0.5335, 0.8975, 0.6279], ["N", 0.9231, 0.4383, 0.7626], ["N", 0.3448, 0.3434, 0.966], ["N", 0.6984, 0.7694, 0.7153], ["N", 0.6481, 0.1109, 0.4741], ["Si", 0.731, 0.1253, 0.5224], ["Sc", 0.7794, 0.1725, 0.7786], ["O", 0.7612, 0.2771, 0.7259], ["Si", 0.6736, 0.1371, 0.9243], ["Sc", 0.8241, 0.4529, 0.8196], ["Sc", 0.5041, 0.7618, 0.7105], ["Si", 0.4998, 0.0692, 0.7608], ["Si", 0.8915, 0.0464, 0.6825], ["Sc", 0.6651, 0.655, 0.5701], ["O", 0.7094, 0.3121, 0.816], ["N", 0.9348, 0.0956, 0.8129], ["Sc", 0.3891, 0.5723, 0.5953], ["N", 0.339, 0.8351, 0.8349], ["O", 0.1828, 0.2403, 0.8899], ["N", 0.257, 0.8528, 0.5883], ["Sc", 0.3148, 0.8825, 0.7731], ["O", 0.6674, 0.3004, 0.6383], ["N", 0.2863, 0.4761, 0.8744], ["Sc", 0.6685, 0.1381, 0.6865], ["Sc", 0.1025, 0.4763, 0.7725], ["O", 0.7277, 0.7253, 0.5131], ["O", 0.2871, 0.7785, 0.972], ["O", 0.3592, 0.7284, 0.746], ["O", 0.0314, 0.0767, 0.699], ["O", 0.1959, 0.3266, 0.8098], ["O", 0.6269, 0.0746, 0.7872], ["O", 0.5175, 0.5779, 0.7069], ["Sc", 0.1231, 0.4899, 0.531], ["O", 0.257, 0.3588, 0.4947], ["N", 0.1127, 0.9051, 0.7688], ["O", 0.9628, 0.0798, 0.9033], ["Sc", 0.8554, 0.9878, 0.8612], ["O", 0.4677, 0.6705, 0.8731], ["O", 0.1523, 0.3835, 0.5786], ["N", 0.5016, 0.1623, 0.7191], ["O", 0.8303, 0.6831, 0.6108], ["O", 0.9593, 0.7293, 0.7368], ["O", 0.591, 0.7986, 0.8204], ["Si", 0.2005, 0.6833, 0.9451], ["Sc", 0.8275, 0.4043, 0.9173], ["O", 0.7047, 0.2763, 0.9138], ["Si", 0.7279, 0.7457, 0.8323], ["O", 0.9556, 0.5186, 0.565], ["O", 0.5701, 0.5255, 0.6181], ["O", 0.7422, 0.0877, 0.9665], ["N", 0.1265, 0.1324, 0.4767], ["N", 0.8869, 0.3765, 0.9805], ["Sc", 0.9906, 0.7485, 0.7996], ["O", 0.1069, 0.6217, 0.8111], ["O", 0.4922, 0.961, 0.5835], ["O", 0.77, 0.4915, 0.6979], ["O", 0.7282, 0.7298, 0.8835], ["O", 0.7051, 0.4837, 0.8729], ["O", 0.0655, 0.694, 0.9636], ["Si", 0.1571, 0.1205, 0.6753], ["O", 0.0328, 0.0148, 0.5616], ["O", 0.4226, 0.3109, 0.835], ["N", 0.5237, 0.1452, 0.9378], ["O", 0.9807, 0.4239, 0.4892], ["O", 0.3209, 0.1436, 0.5691], ["O", 0.8703, 0.3025, 0.5888], ["Sc", 0.3046, 0.1659, 0.8376], ["N", 0.8204, 0.1217, 0.6441], ["N", 0.4072, 0.4053, 0.5664], ["N", 0.1398, 0.2013, 0.6314], ["O", 0.6272, 0.7897, 0.6144], ["Sc", 0.8095, 0.6345, 0.7373], ["N", 0.1253, 0.6062, 0.4725], ["O", 0.466, 0.2523, 0.5034], ["O", 0.4586, 0.4879, 0.4896], ["O", 0.0265, 0.8891, 0.8463], ["Si", 0.0525, 0.9959, 0.8066], ["N", 0.7999, 0.6383, 0.8039], ["Si", 0.8609, 0.3827, 0.7164], ["O", 0.9327, 0.3689, 0.8662], ["O", 0.2966, 0.5562, 0.6527], ["N", 0.0663, 0.1633, 0.9732], ["Sc", 0.0218, 0.3644, 0.6235], ["O", 0.2395, 0.7983, 0.5095], ["O", 0.9562, 0.3411, 0.6818], ["Sc", 0.5955, 0.3446, 0.8642], ["Sc", 0.3513, 0.5416, 0.7273], ["Sc", 0.4064, 0.8421, 0.5433], ["Sc", 0.031, 0.2183, 0.8596], ["O", 0.499, 0.457, 0.9144], ["Sc", 0.4785, 0.115, 0.5451], ["Sc", 0.2307, 0.1735, 0.9425], ["O", 0.7103, 0.0638, 0.8824], ["Si", 0.2708, 0.8492, 0.6442], ["Si", 0.0173, 0.0339, 0.9499], ["N", 0.6633, 0.1907, 0.5663], ["N", 0.5087, 0.9005, 0.9002], ["Si", 0.3541, 0.4566, 0.9214], ["Si", 0.446, 0.0153, 0.9225], ["O", 0.7342, 0.536, 0.9558], ["N", 0.0287, 0.7458, 0.5668], ["O", 0.9733, 0.9055, 0.4788], ["N", 0.2662, 0.5487, 0.9544], ["N", 0.7943, 0.0387, 0.7256], ["Sc", 0.7616, 0.8173, 0.656], ["O", 0.5026, 0.9251, 0.7465], ["O", 0.1637, 0.5449, 0.7175], ["Si", 0.3845, 0.2463, 0.7025], ["O", 0.1582, 0.0648, 0.8338], ["N", 0.9211, 0.9287, 0.9762], ["O", 0.4593, 0.9724, 0.5005], ["O", 0.6961, 0.4782, 0.5457], ["Si", 0.4795, 0.812, 0.8582], ["O", 0.805, 0.8651, 0.8142], ["O", 0.2073, 0.9852, 0.6569], ["O", 0.257, 0.1695, 0.7088], ["O", 0.2009, 0.728, 0.8956], ["Si", 0.7652, 0.2172, 0.6092], ["Sc", 0.6971, 0.9104, 0.7588], ["Sc", 0.9297, 0.8974, 0.5395], ["N", 0.0431, 0.566, 0.6389], ["Sc", 0.1747, 0.0482, 0.5889], ["O", 0.8096, 0.2397, 0.4992], ["O", 0.7859, 0.0023, 0.5361], ["N", 0.1525, 0.9661, 0.9401], ["Sc", 0.5866, 0.376, 0.5803], ["N", 0.4181, 0.8382, 0.6561], ["O", 0.4083, 0.2868, 0.6528], ["O", 0.3796, 0.0688, 0.7904]]}, "structure_after_r2scan": {"lattice_angstrom": [[11.229, 0.0, 0.0], [0.0, 11.229, 0.0], [0.0, 0.0, 31.161]], "sites_fractional": [["Ge", 0.0242, 0.0119, 0.4505], ["Ge", 0.2055, 0.2303, 0.4534], ["Ge", 0.0116, 0.5085, 0.4447], ["Ge", 0.202, 0.7286, 0.4561], ["Ge", 0.5169, 0.0133, 0.4513], ["Ge", 0.7288, 0.22, 0.4462], ["Ge", 0.5305, 0.5396, 0.4468], ["Ge", 0.696, 0.701, 0.4605], ["Ge", 0.3688, 0.1278, 0.4089], ["Ge", 0.3678, 0.6337, 0.4067], ["Ge", 0.8768, 0.1149, 0.4032], ["Ge", 0.8588, 0.6278, 0.4085], ["Si", 0.1221, 0.3703, 0.4012], ["Si", 0.1282, 0.8757, 0.4034], ["Si", 0.6258, 0.3801, 0.4061], ["Si", 0.6254, 0.8648, 0.4095], ["Si", 0.2532, 0.9989, 0.3615], ["Si", 0.2501, 0.4989, 0.3618], ["Si", 0.7461, 0.9907, 0.3624], ["Si", 0.7498, 0.4977, 0.361], ["Ge", 0.9966, 0.2477, 0.3592], ["Ge", 0.9961, 0.7503, 0.3627], ["Ge", 0.4982, 0.2517, 0.3628], ["Ge", 0.4981, 0.7535, 0.3612], ["Ge", 0.1264, 0.1236, 0.3153], ["Ge", 0.3736, 0.3764, 0.3153], ["Ge", 0.1264, 0.6236, 0.3153], ["Ge", 0.3736, 0.8764, 0.3153], ["Ge", 0.6264, 0.1236, 0.3153], ["Ge", 0.8736, 0.3764, 0.3153], ["Ge", 0.6264, 0.6236, 0.3153], ["Ge", 0.8736, 0.8764, 0.3153], ["Ge", 0.0014, 0.9986, 0.2693], ["Ge", 0.2486, 0.2514, 0.2693], ["Ge", 0.0014, 0.4986, 0.2693], ["Ge", 0.2486, 0.7514, 0.2693], ["Ge", 0.5014, 0.9986, 0.2693], ["Ge", 0.7486, 0.2514, 0.2693], ["Ge", 0.5014, 0.4986, 0.2693], ["Ge", 0.7486, 0.7514, 0.2693], ["Ge", 0.3736, 0.1236, 0.2242], ["Ge", 0.3736, 0.6236, 0.2242], ["Ge", 0.8736, 0.1236, 0.2242], ["Ge", 0.8736, 0.6236, 0.2242], ["Si", 0.1264, 0.3764, 0.2242], ["Si", 0.1264, 0.8764, 0.2242], ["Si", 0.6264, 0.3764, 0.2242], ["Si", 0.6264, 0.8764, 0.2242], ["Si", 0.2486, 0.9986, 0.1802], ["Si", 0.2486, 0.4986, 0.1802], ["Si", 0.7486, 0.9986, 0.1802], ["Si", 0.7486, 0.4986, 0.1802], ["Ge", 0.0014, 0.2514, 0.1802], ["Ge", 0.0014, 0.7514, 0.1802], ["Ge", 0.5014, 0.2514, 0.1802], ["Ge", 0.5014, 0.7514, 0.1802], ["Ge", 0.1264, 0.1236, 0.1351], ["Ge", 0.3736, 0.3764, 0.1351], ["Ge", 0.1264, 0.6236, 0.1351], ["Ge", 0.3736, 0.8764, 0.1351], ["Ge", 0.6264, 0.1236, 0.1351], ["Ge", 0.8736, 0.3764, 0.1351], ["Ge", 0.6264, 0.6236, 0.1351], ["Ge", 0.8736, 0.8764, 0.1351], ["Ge", 0.0044, 0.0002, 0.0907], ["Ge", 0.2431, 0.253, 0.0883], ["Ge", 0.9998, 0.5071, 0.0883], ["Ge", 0.2543, 0.7429, 0.0876], ["Ge", 0.5078, 0.9927, 0.0862], ["Ge", 0.7396, 0.2531, 0.0899], ["Ge", 0.5053, 0.4952, 0.0876], ["Ge", 0.7429, 0.7524, 0.088], ["Ge", 0.3885, 0.1378, 0.0465], ["Ge", 0.385, 0.6177, 0.0401], ["Ge", 0.8695, 0.1253, 0.0513], ["Ge", 0.8653, 0.6276, 0.0422], ["Si", 0.1216, 0.3809, 0.0437], ["Si", 0.1316, 0.8778, 0.0467], ["Si", 0.6235, 0.3708, 0.039], ["Si", 0.6293, 0.8721, 0.0365], ["Si", 0.2241, 0.9131, 0.9802], ["Si", 0.2729, 0.4625, 0.9991], ["Si", 0.7848, 0.9923, 0.0015], ["Si", 0.7768, 0.4708, 0.999], ["Ge", 0.9763, 0.264, 0.0064], ["Ge", 0.9799, 0.7835, 0.0031], ["Ge", 0.4726, 0.2517, 0.9857], ["Ge", 0.5255, 0.7258, 0.9891], ["Sc", 0.8227, 0.3982, 0.535], ["Sc", 0.1808, 0.8999, 0.8761], ["Si", 0.9423, 0.6375, 0.6003], ["Sc", 0.0346, 0.8541, 0.7083], ["O", 0.6035, 0.9706, 0.6575], ["Si", 0.1591, 0.756, 0.5577], ["Si", 0.1431, 0.6124, 0.6675], ["Si", 0.2828, 0.3946, 0.8269], ["Sc", 0.5684, 0.4469, 0.6776], ["Sc", 0.2559, 0.2884, 0.5957], ["Sc", 0.5993, 0.5987, 0.9091], ["O", 0.3422, 0.0025, 0.9755], ["N", 0.1558, 0.7645, 0.6718], ["O", 0.3221, 0.0631, 0.8956], ["O", 0.3974, 0.3759, 0.713], ["O", 0.9023, 0.9087, 0.6677], ["O", 0.4725, 0.6913, 0.5561], ["Si", 0.383, 0.377, 0.5134], ["Sc", 0.2605, 0.6389, 0.841], ["O", 0.2251, 0.6256, 0.5614], ["O", 0.2895, 0.4981, 0.79], ["Si", 0.5108, 0.8942, 0.6284], ["N", 0.9001, 0.4367, 0.7617], ["N", 0.3325, 0.34, 0.9662], ["N", 0.679, 0.7753, 0.7161], ["N", 0.633, 0.1096, 0.4735], ["Si", 0.7137, 0.1199, 0.523], ["Sc", 0.7623, 0.1721, 0.7773], ["O", 0.7371, 0.276, 0.7254], ["Si", 0.6575, 0.1282, 0.9249], ["Sc", 0.8039, 0.4518, 0.8189], ["Sc", 0.4852, 0.7641, 0.71], ["Si", 0.4764, 0.0673, 0.7583], ["Si", 0.8757, 0.0483, 0.683], ["Sc", 0.644, 0.6469, 0.5733], ["O", 0.6895, 0.3105, 0.8148], ["N", 0.9201, 0.0952, 0.8129], ["Sc", 0.3725, 0.5743, 0.596], ["N", 0.3198, 0.8304, 0.8375], ["O", 0.1689, 0.2351, 0.8902], ["N", 0.2344, 0.8574, 0.588], ["Sc", 0.2982, 0.8774, 0.7743], ["O", 0.6437, 0.2927, 0.6387], ["N", 0.2666, 0.4714, 0.8724], ["Sc", 0.6488, 0.1375, 0.6863], ["Sc", 0.0791, 0.4801, 0.7704], ["O", 0.7297, 0.7239, 0.515], ["O", 0.2685, 0.7762, 0.9712], ["O", 0.3413, 0.7228, 0.7482], ["O", 0.0142, 0.085, 0.6986], ["O", 0.1655, 0.3141, 0.8117], ["O", 0.6042, 0.0803, 0.7841], ["O", 0.4992, 0.586, 0.7058], ["Sc", 0.0794, 0.525, 0.5375], ["O", 0.2556, 0.338, 0.4916], ["N", 0.096, 0.9022, 0.7699], ["O", 0.9421, 0.0751, 0.9048], ["Sc", 0.8399, 0.9884, 0.8616], ["O", 0.4478, 0.661, 0.8755], ["O", 0.1205, 0.3922, 0.5743], ["N", 0.4749, 0.1514, 0.7144], ["O", 0.8131, 0.7011, 0.6108], ["O", 0.937, 0.7274, 0.7381], ["O", 0.568, 0.8024, 0.8261], ["Si", 0.1844, 0.6785, 0.9446], ["Sc", 0.8099, 0.3933, 0.9156], ["O", 0.6848, 0.266, 0.9114], ["Si", 0.7047, 0.7452, 0.8343], ["O", 0.9122, 0.5144, 0.5718], ["O", 0.5459, 0.5176, 0.6183], ["O", 0.7333, 0.0881, 0.9669], ["N", 0.1135, 0.1202, 0.4777], ["N", 0.8755, 0.3698, 0.9792], ["Sc", 0.9658, 0.7473, 0.8004], ["O", 0.0857, 0.6206, 0.8111], ["O", 0.4734, 0.9564, 0.5833], ["O", 0.7386, 0.4907, 0.6991], ["O", 0.7093, 0.7225, 0.8853], ["O", 0.6881, 0.4754, 0.8729], ["O", 0.0511, 0.6862, 0.9648], ["Si", 0.1352, 0.1282, 0.6718], ["O", 0.0094, 0.9777, 0.5599], ["O", 0.3977, 0.3029, 0.8335], ["N", 0.5106, 0.1349, 0.9422], ["O", 0.9534, 0.4405, 0.4917], ["O", 0.292, 0.1368, 0.5623], ["O", 0.847, 0.2964, 0.5882], ["Sc", 0.2914, 0.1531, 0.8395], ["N", 0.8005, 0.1175, 0.6445], ["N", 0.3785, 0.4126, 0.566], ["N", 0.1096, 0.2013, 0.6262], ["O", 0.6012, 0.7812, 0.6181], ["Sc", 0.7827, 0.6357, 0.7371], ["N", 0.1168, 0.6033, 0.4718], ["O", 0.4761, 0.2667, 0.5131], ["O", 0.4361, 0.4918, 0.488], ["O", 0.0056, 0.8864, 0.8468], ["Si", 0.036, 0.9932, 0.8072], ["N", 0.7724, 0.6375, 0.8042], ["Si", 0.8338, 0.3843, 0.7154], ["O", 0.9153, 0.3651, 0.8646], ["O", 0.2782, 0.5622, 0.6536], ["N", 0.0556, 0.1538, 0.9744], ["Sc", 0.9939, 0.3693, 0.6215], ["O", 0.2229, 0.8013, 0.5086], ["O", 0.9277, 0.3466, 0.6798], ["Sc", 0.5765, 0.3391, 0.8619], ["Sc", 0.3332, 0.5429, 0.7243], ["Sc", 0.3895, 0.8392, 0.5427], ["Sc", 0.0252, 0.2257, 0.8532], ["O", 0.4808, 0.4455, 0.9123], ["Sc", 0.4571, 0.1094, 0.5458], ["Sc", 0.2155, 0.1699, 0.9427], ["O", 0.6856, 0.0476, 0.8841], ["Si", 0.2482, 0.8561, 0.6441], ["Si", 0.0014, 0.0287, 0.9496], ["N", 0.6452, 0.1805, 0.5672], ["N", 0.4743, 0.8815, 0.9103], ["Si", 0.3365, 0.4524, 0.9192], ["Si", 0.4251, 0.0094, 0.9284], ["O", 0.72, 0.5254, 0.9551], ["N", 0.0138, 0.7191, 0.5602], ["O", 0.9486, 0.8947, 0.4751], ["N", 0.2523, 0.5443, 0.9531], ["N", 0.7781, 0.0382, 0.7261], ["Sc", 0.739, 0.8313, 0.6567], ["O", 0.4822, 0.9213, 0.7477], ["O", 0.1442, 0.5468, 0.7166], ["Si", 0.3702, 0.2422, 0.6932], ["O", 0.1426, 0.0578, 0.8356], ["N", 0.9069, 0.923, 0.9773], ["O", 0.4434, 0.9698, 0.4997], ["O", 0.6672, 0.4727, 0.5459], ["Si", 0.4559, 0.8037, 0.8633], ["O", 0.7836, 0.8631, 0.8161], ["O", 0.1887, 0.9934, 0.6551], ["O", 0.2332, 0.1902, 0.704], ["O", 0.1793, 0.7179, 0.8949], ["Si", 0.7435, 0.2122, 0.6095], ["Sc", 0.6784, 0.9117, 0.76], ["Sc", 0.8972, 0.8714, 0.535], ["N", 0.0247, 0.5703, 0.6388], ["Sc", 0.145, 0.0424, 0.5849], ["O", 0.7956, 0.2336, 0.5002], ["O", 0.7677, 0.9943, 0.5337], ["N", 0.134, 0.9576, 0.9398], ["Sc", 0.5563, 0.3638, 0.5792], ["N", 0.394, 0.8419, 0.6568], ["O", 0.3836, 0.2616, 0.6416], ["O", 0.3577, 0.0661, 0.7889]]}, "definitions": "The barrier for holes is the channel's valence edge less the insulator's, and that for electrons is the insulator's conduction edge less the channel's. By our own rule, the glass's valence edge passes over one filled level for every 20 anions, which in oxides usually puts it 0.2 to 0.7 eV under the highest, and with nitrogen can put it further. Its conduction edge passes over up to as many empty levels that are spread over fewer than ten atoms.", "run_times": ["r²SCAN and HSE06 on the channel's crystal in our DFT code (8 atoms): 227 s on 16 vCPUs (AMD EPYC).", "melt, quench and vibrations of the glass with PET-MAD, 6 runs (112 atoms): 1,580 to 2,376 s each on 4 vCPUs (AMD EPYC, Intel Xeon).", "r²SCAN relaxation of the glass in our DFT code, 6 runs (112 atoms): 109 to 357 s each on 16 vCPUs (AMD EPYC, Intel Xeon).", "levels of the glass in our DFT code, once with HSE06 and twice with dielectric-dependent PBE0, 6 runs (112 atoms): 243 to 431 s each on 16 vCPUs (AMD EPYC, Intel Xeon).", "melt and quench of the insulator on the channel with PET-MAD, 10 runs (238 atoms): 592 to 5,732 s each on 16 vCPUs (AMD EPYC, Intel Xeon).", "r²SCAN relaxation of the stack in our DFT code, 10 runs (238 atoms): 177 to 465 s each on 16 vCPUs (AMD EPYC, Intel Xeon)."]}